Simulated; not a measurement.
{"series": "Loss of tBu from Ga(tBu)Z2 as a radical, in the gas", "what_changes": "the ligand Z, which stays", "about": "These values are gathered from the members' own records, and the series may have further members that aren't given here. A pair of members is compared in the methods that have both. The methods disagree on it if two put it in opposite orders, each by more than any stated margin, and it's otherwise too close to tell if one is within that margin. Signs are counted likewise. A percentage is null where the mean size is within the margin. Agreement between methods doesn't show that they're right.", "quantities": [{"quantity": "the reaction's enthalpy at 298 K, in kJ/mol", "methods_and_checks": ["Single points, in Gaussian bases, on PBE0-D3(BJ) structures, with shared vibrational and spin–orbit terms. CCSD(T) is in a triple-zeta basis, with MP2's correction to quadruple zeta. A member may never have been made. The check that follows covers only the members that are marked as within it. On 36 measured main-group bond enthalpies (nearly all to H, halogens or alkyls, and none of them to Ga or In), ωB97M-V is off by a mean of 10 kJ/mol (3.1%), and passes the marks that were set beforehand."], "members": [{"member": "GaH2(tBu) (Z = H)", "ωB97M-V": 264.4, "PBE0-D3(BJ)": 249.1, "r²SCAN-D4": 236.3, "ωB97M(2)": 274.2, "CCSD(T)": 276.5}, {"member": "GaMe2(tBu) (Z = Me)", "ωB97M-V": 266.4, "PBE0-D3(BJ)": 249.4, "r²SCAN-D4": 236.1, "ωB97M(2)": 275.4, "CCSD(T)": 278.1}, {"member": "Ga(tBu)3 (Z = tBu, tert-butyl)", "ωB97M-V": 251.2, "PBE0-D3(BJ)": 230.9, "r²SCAN-D4": 214.3, "ωB97M(2)": 258.7, "CCSD(T)": 260.7}, {"member": "Ga(tBu)Cl2 (Z = Cl)", "ωB97M-V": 270.6, "PBE0-D3(BJ)": 255.4, "r²SCAN-D4": 242.3, "ωB97M(2)": 281.4, "CCSD(T)": 285.0}], "agreement": {"margin": 4.0, "all methods": {"on_each_member's_sign": {"agree": 4, "disagree": 0}, "on_each_pair's_order": {"agree": 5, "disagree": 0, "too_close_to_tell": 1}}, "PBE0-D3(BJ) against ωB97M-V": {"on_each_member's_sign": {"agree": 4, "disagree": 0}, "on_each_pair's_order": {"agree": 5, "disagree": 0, "too_close_to_tell": 1}, "mean_difference": -16.9, "mean_absolute_difference_as_percent_of_the_mean_size": 6.4, "mean_absolute_difference_in_changes_between_members_as_percent_of_their_mean_size": 28.2}, "r²SCAN-D4 against ωB97M-V": {"on_each_member's_sign": {"agree": 4, "disagree": 0}, "on_each_pair's_order": {"agree": 5, "disagree": 0, "too_close_to_tell": 1}, "mean_difference": -30.9, "mean_absolute_difference_as_percent_of_the_mean_size": 11.7, "mean_absolute_difference_in_changes_between_members_as_percent_of_their_mean_size": 47.2}, "ωB97M(2) against ωB97M-V": {"on_each_member's_sign": {"agree": 4, "disagree": 0}, "on_each_pair's_order": {"agree": 5, "disagree": 0, "too_close_to_tell": 1}, "mean_difference": 9.27, "mean_absolute_difference_as_percent_of_the_mean_size": 3.5, "mean_absolute_difference_in_changes_between_members_as_percent_of_their_mean_size": 17.8}, "CCSD(T) against ωB97M-V": {"on_each_member's_sign": {"agree": 4, "disagree": 0}, "on_each_pair's_order": {"agree": 5, "disagree": 0, "too_close_to_tell": 1}, "mean_difference": 11.9, "mean_absolute_difference_as_percent_of_the_mean_size": 4.5, "mean_absolute_difference_in_changes_between_members_as_percent_of_their_mean_size": 25.1}}}, {"quantity": "the length of the bond that breaks, in Å", "methods_and_checks": ["Relaxed in PBE0-D3(BJ), in the DFT code. On 33 measured gas-phase bond lengths, PBE0-D3(BJ) is off by a mean of 0.009 Å (0.5%), and passes the marks that were set beforehand."], "members": [{"member": "GaH2(tBu) (Z = H)", "PBE0-D3(BJ)": 1.985}, {"member": "GaMe2(tBu) (Z = Me)", "PBE0-D3(BJ)": 1.995}, {"member": "Ga(tBu)3 (Z = tBu, tert-butyl)", "PBE0-D3(BJ)": 2.016}, {"member": "Ga(tBu)Cl2 (Z = Cl)", "PBE0-D3(BJ)": 1.971}]}]}